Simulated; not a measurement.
{"material": "amorphous Tm₀.₉Y₀.₁O₁.₅ on GaN", "family": "amorphous insulators on GaN and silicon carbide", "design": {"channel": "GaN", "host": "Tm", "guest": "Y", "share": 0.1, "nitrogen": 0}, "what": "one periodic stack of amorphous Tm₀.₉Y₀.₁O₁.₅ and GaN(0001), with two interfaces", "formula": "Ga120Tm36Y4H18N120O69", "method": "Quenched from the melt with the learned potential PET-MAD, and partly relaxed in r²SCAN (our DFT code) with the channel's inner planes held. The barriers use this stack's line-up, HSE06 edges for the channel, and dielectric-dependent PBE0 edges for the vibrating glass. The channel is two mirrored halves, whose backs are capped with hydrogen and face each other across a gap.", "check_against_measurements": {"summary": "Barriers for holes were compared with 18 photoemission values from three groups, mostly of simple oxides on GaN. A change of insulator within one group's values was 0.63 eV off, against 1.03 eV for predicting no change, but among the metal oxides alone it was hardly better than predicting no change. Barriers for electrons failed the same check (1.6 eV off, no better than no change), and oxynitrides, the interface's own dipole and the other properties are unchecked.", "properties": {"barrier for holes": {"bar": "missed, with an error in a change of 0.63 eV, where 0.5 was allowed and predicting no change gives 1.03", "least_change_taken_as_resolved": "0.65 eV"}}, "failed": {"barrier for electrons": "an error in a change of 1.63 eV, against a bar of 0.50 and 1.60 for predicting no change"}}, "known_limit": "Against 12 measured cases on GaN and SiC, ten of this method's conduction edges were within about 0.8 eV, as often high as low. MgO's was about 3 eV too low, and that of an oxide of Al and Ti 1.5 eV too high. So a change in the barrier for electrons between insulators was no better than predicting none. Where our DFT code holds a lanthanide's 4f shell in the core, it uses pslibrary's PAW files with an added f projector. That projector was set by agreement with VASP, so a repeat in VASP isn't wholly independent.", "caveats": ["The learned potential treated Tm as Lu. DFT has Tm with its 4f shell in the core, so the edges leave out any 4f levels.", "By our own rule, a cell is partly crystallised if its cations' strongest Bragg peak is over half a perfect crystal's. Glassy ones have 0.15 to 0.4 of it, and some lie between.", "The hybrid's gaps of these glasses can miss those of real films by about 2 eV either way. Silica's is 9.9 eV against a measured 8.9 (Afanas'ev and Stesmans, 2000), and MgO's barriers on GaN are 2.3 eV for holes and 0.1 for electrons, against a measured 1.2 and 2.8 (Supardan and colleagues, 2019)."], "quench_ps": 13.8, "partly_crystallised": false, "strongest_bragg_peak_of_the_cations": 0.29, "barriers_ev": {"electrons": 1.261, "holes": 1.399}, "r2scan_gap_at_one_k_point_ev": 2.253, "largest_force_left_ev_angstrom": 0.142, "structure_from_learned_potential": {"lattice_angstrom": [[9.567, 5.524, 0.0], [-9.567, 5.524, 0.0], [0.0, 0.0, 45.272]], "sites_fractional": [["Ga", 0.9979, 0.5052, 0.6182], ["Ga", 0.1646, 0.8369, 0.621], ["Ga", 0.9958, 0.0025, 0.6191], ["Ga", 0.1666, 0.3352, 0.6181], ["Ga", 0.3322, 0.671, 0.6197], ["Ga", 0.3313, 0.1702, 0.6186], ["Ga", 0.5019, 0.5041, 0.6181], ["Ga", 0.6638, 0.8373, 0.6204], ["Ga", 0.4966, 0.0025, 0.6198], ["Ga", 0.6654, 0.3383, 0.6201], ["Ga", 0.8319, 0.6704, 0.6203], ["Ga", 0.8282, 0.1667, 0.6175], ["N", 0.1661, 0.6716, 0.6058], ["N", 0.3301, 0.0011, 0.6057], ["N", 0.1636, 0.168, 0.605], ["N", 0.333, 0.504, 0.6054], ["N", 0.4982, 0.8369, 0.6057], ["N", 0.4982, 0.3358, 0.6049], ["N", 0.6678, 0.6728, 0.6055], ["N", 0.8302, 0.0015, 0.6048], ["N", 0.662, 0.1697, 0.6054], ["N", 0.8307, 0.504, 0.6054], ["N", 0.9989, 0.8355, 0.606], ["N", 0.9984, 0.3362, 0.6055], ["Ga", 0.1671, 0.6679, 0.5625], ["Ga", 0.3328, 0.9996, 0.5625], ["Ga", 0.1663, 0.1665, 0.562], ["Ga", 0.3335, 0.5008, 0.5622], ["Ga", 0.5001, 0.8339, 0.5625], ["Ga", 0.5, 0.3335, 0.5621], ["Ga", 0.6675, 0.668, 0.5624], ["Ga", 0.8329, 0.9996, 0.562], ["Ga", 0.6655, 0.167, 0.5623], ["Ga", 0.8325, 0.5005, 0.5623], ["Ga", 0.0001, 0.8332, 0.5627], ["Ga", 0.9999, 0.3337, 0.5621], ["N", 0.0, 0.5, 0.5483], ["N", 0.1667, 0.8333, 0.5483], ["N", 0.0, 0.0, 0.5483], ["N", 0.1667, 0.3333, 0.5483], ["N", 0.3333, 0.6667, 0.5483], ["N", 0.3333, 0.1667, 0.5483], ["N", 0.5, 0.5, 0.5483], ["N", 0.6667, 0.8333, 0.5483], ["N", 0.5, 0.0, 0.5483], ["N", 0.6667, 0.3333, 0.5483], ["N", 0.8333, 0.6667, 0.5483], ["N", 0.8333, 0.1667, 0.5483], ["Ga", 0.0, 0.5, 0.505], ["Ga", 0.1667, 0.8333, 0.505], ["Ga", 0.0, 0.0, 0.505], ["Ga", 0.1667, 0.3333, 0.505], ["Ga", 0.3333, 0.6667, 0.505], ["Ga", 0.3333, 0.1667, 0.505], ["Ga", 0.5, 0.5, 0.505], ["Ga", 0.6667, 0.8333, 0.505], ["Ga", 0.5, 0.0, 0.505], ["Ga", 0.6667, 0.3333, 0.505], ["Ga", 0.8333, 0.6667, 0.505], ["Ga", 0.8333, 0.1667, 0.505], ["N", 0.1667, 0.6667, 0.4909], ["N", 0.3333, 1.0, 0.4909], ["N", 0.1667, 0.1667, 0.4909], ["N", 0.3333, 0.5, 0.4909], ["N", 0.5, 0.8333, 0.4909], ["N", 0.5, 0.3333, 0.4909], ["N", 0.6667, 0.6667, 0.4909], ["N", 0.8333, 1.0, 0.4909], ["N", 0.6667, 0.1667, 0.4909], ["N", 0.8333, 0.5, 0.4909], ["N", 0.0, 0.8333, 0.4909], ["N", 1.0, 0.3333, 0.4909], ["Ga", 0.1667, 0.6667, 0.4477], ["Ga", 0.3333, 1.0, 0.4477], ["Ga", 0.1667, 0.1667, 0.4477], ["Ga", 0.3333, 0.5, 0.4477], ["Ga", 0.5, 0.8333, 0.4477], ["Ga", 0.5, 0.3333, 0.4477], ["Ga", 0.6667, 0.6667, 0.4477], ["Ga", 0.8333, 1.0, 0.4477], ["Ga", 0.6667, 0.1667, 0.4477], ["Ga", 0.8333, 0.5, 0.4477], ["Ga", 0.0, 0.8333, 0.4477], ["Ga", 1.0, 0.3333, 0.4477], ["N", 0.0, 0.5, 0.4335], ["N", 0.1667, 0.8333, 0.4335], ["N", 0.0, 0.0, 0.4335], ["N", 0.1667, 0.3333, 0.4335], ["N", 0.3333, 0.6667, 0.4335], ["N", 0.3333, 0.1667, 0.4335], ["N", 0.5, 0.5, 0.4335], ["N", 0.6667, 0.8333, 0.4335], ["N", 0.5, 0.0, 0.4335], ["N", 0.6667, 0.3333, 0.4335], ["N", 0.8333, 0.6667, 0.4335], ["N", 0.8333, 0.1667, 0.4335], ["Ga", 0.0, 0.5, 0.3903], ["Ga", 0.1667, 0.8333, 0.3903], ["Ga", 0.0, 0.0, 0.3903], ["Ga", 0.1667, 0.3333, 0.3903], ["Ga", 0.3333, 0.6667, 0.3903], ["Ga", 0.3333, 0.1667, 0.3903], ["Ga", 0.5, 0.5, 0.3903], ["Ga", 0.6667, 0.8333, 0.3903], ["Ga", 0.5, 0.0, 0.3903], ["Ga", 0.6667, 0.3333, 0.3903], ["Ga", 0.8333, 0.6667, 0.3903], ["Ga", 0.8333, 0.1667, 0.3903], ["N", 0.1667, 0.6667, 0.3761], ["N", 0.3333, 1.0, 0.3761], ["N", 0.1667, 0.1667, 0.3761], ["N", 0.3333, 0.5, 0.3761], ["N", 0.5, 0.8333, 0.3761], ["N", 0.5, 0.3333, 0.3761], ["N", 0.6667, 0.6667, 0.3761], ["N", 0.8333, 1.0, 0.3761], ["N", 0.6667, 0.1667, 0.3761], ["N", 0.8333, 0.5, 0.3761], ["N", 0.0, 0.8333, 0.3761], ["N", 1.0, 0.3333, 0.3761], ["H", 0.3333, 1.0, 0.3536], ["H", 0.1667, 0.1667, 0.3536], ["H", 0.3333, 0.5, 0.3536], ["H", 0.5, 0.8333, 0.3536], ["H", 0.6667, 0.6667, 0.3536], ["H", 0.6667, 0.1667, 0.3536], ["H", 0.8333, 0.5, 0.3536], ["H", 0.0, 0.8333, 0.3536], ["H", 1.0, 0.3333, 0.3536], ["Ga", 0.9981, 0.4958, 0.0026], ["Ga", 0.1631, 0.8287, 0.009], ["Ga", 0.9987, 0.9999, 0.9977], ["Ga", 0.1648, 0.3305, 0.0002], ["Ga", 0.3331, 0.6761, 0.9993], ["Ga", 0.3286, 0.1526, 0.9974], ["Ga", 0.4895, 0.4924, 0.9975], ["Ga", 0.6663, 0.8294, 0.9994], ["Ga", 0.5058, 0.998, 0.0018], ["Ga", 0.666, 0.3312, 0.999], ["Ga", 0.8289, 0.659, 0.9973], ["Ga", 0.8316, 0.1646, 0.9981], ["N", 0.1638, 0.6634, 0.0166], ["N", 0.3337, 0.9938, 0.0152], ["N", 0.1673, 0.163, 0.0132], ["N", 0.3289, 0.5033, 0.0133], ["N", 0.5024, 0.8308, 0.0149], ["N", 0.4933, 0.3248, 0.012], ["N", 0.6634, 0.659, 0.0129], ["N", 0.8332, 0.998, 0.0136], ["N", 0.6682, 0.1673, 0.0147], ["N", 0.8311, 0.4985, 0.0145], ["N", 0.9947, 0.83, 0.0126], ["N", 0.9973, 0.3274, 0.0145], ["Ga", 0.1669, 0.6645, 0.0592], ["Ga", 0.3356, 0.0019, 0.0585], ["Ga", 0.167, 0.1661, 0.0566], ["Ga", 0.3332, 0.5007, 0.0566], ["Ga", 0.5006, 0.8325, 0.0576], ["Ga", 0.4992, 0.3325, 0.056], ["Ga", 0.6658, 0.6652, 0.0562], ["Ga", 0.8331, 0.0002, 0.0566], ["Ga", 0.6682, 0.1678, 0.0573], ["Ga", 0.8324, 0.5, 0.0572], ["Ga", 0.9963, 0.8329, 0.0576], ["Ga", 0.9993, 0.3313, 0.0574], ["N", 0.0, 0.5, 0.0715], ["N", 0.1667, 0.8333, 0.0715], ["N", 0.0, 0.0, 0.0715], ["N", 0.1667, 0.3333, 0.0715], ["N", 0.3333, 0.6667, 0.0715], ["N", 0.3333, 0.1667, 0.0715], ["N", 0.5, 0.5, 0.0715], ["N", 0.6667, 0.8333, 0.0715], ["N", 0.5, 0.0, 0.0715], ["N", 0.6667, 0.3333, 0.0715], ["N", 0.8333, 0.6667, 0.0715], ["N", 0.8333, 0.1667, 0.0715], ["Ga", 0.0, 0.5, 0.1147], ["Ga", 0.1667, 0.8333, 0.1147], ["Ga", 0.0, 0.0, 0.1147], ["Ga", 0.1667, 0.3333, 0.1147], ["Ga", 0.3333, 0.6667, 0.1147], ["Ga", 0.3333, 0.1667, 0.1147], ["Ga", 0.5, 0.5, 0.1147], ["Ga", 0.6667, 0.8333, 0.1147], ["Ga", 0.5, 0.0, 0.1147], ["Ga", 0.6667, 0.3333, 0.1147], ["Ga", 0.8333, 0.6667, 0.1147], ["Ga", 0.8333, 0.1667, 0.1147], ["N", 0.1667, 0.6667, 0.1289], ["N", 0.3333, 1.0, 0.1289], ["N", 0.1667, 0.1667, 0.1289], ["N", 0.3333, 0.5, 0.1289], ["N", 0.5, 0.8333, 0.1289], ["N", 0.5, 0.3333, 0.1289], ["N", 0.6667, 0.6667, 0.1289], ["N", 0.8333, 1.0, 0.1289], ["N", 0.6667, 0.1667, 0.1289], ["N", 0.8333, 0.5, 0.1289], ["N", 0.0, 0.8333, 0.1289], ["N", 1.0, 0.3333, 0.1289], ["Ga", 0.1667, 0.6667, 0.1721], ["Ga", 0.3333, 1.0, 0.1721], ["Ga", 0.1667, 0.1667, 0.1721], ["Ga", 0.3333, 0.5, 0.1721], ["Ga", 0.5, 0.8333, 0.1721], ["Ga", 0.5, 0.3333, 0.1721], ["Ga", 0.6667, 0.6667, 0.1721], ["Ga", 0.8333, 1.0, 0.1721], ["Ga", 0.6667, 0.1667, 0.1721], ["Ga", 0.8333, 0.5, 0.1721], ["Ga", 0.0, 0.8333, 0.1721], ["Ga", 1.0, 0.3333, 0.1721], ["N", 0.0, 0.5, 0.1862], ["N", 0.1667, 0.8333, 0.1862], ["N", 0.0, 0.0, 0.1862], ["N", 0.1667, 0.3333, 0.1862], ["N", 0.3333, 0.6667, 0.1862], ["N", 0.3333, 0.1667, 0.1862], ["N", 0.5, 0.5, 0.1862], ["N", 0.6667, 0.8333, 0.1862], ["N", 0.5, 0.0, 0.1862], ["N", 0.6667, 0.3333, 0.1862], ["N", 0.8333, 0.6667, 0.1862], ["N", 0.8333, 0.1667, 0.1862], ["Ga", 0.0, 0.5, 0.2295], ["Ga", 0.1667, 0.8333, 0.2295], ["Ga", 0.0, 0.0, 0.2295], ["Ga", 0.1667, 0.3333, 0.2295], ["Ga", 0.3333, 0.6667, 0.2295], ["Ga", 0.3333, 0.1667, 0.2295], ["Ga", 0.5, 0.5, 0.2295], ["Ga", 0.6667, 0.8333, 0.2295], ["Ga", 0.5, 0.0, 0.2295], ["Ga", 0.6667, 0.3333, 0.2295], ["Ga", 0.8333, 0.6667, 0.2295], ["Ga", 0.8333, 0.1667, 0.2295], ["N", 0.1667, 0.6667, 0.2436], ["N", 0.3333, 1.0, 0.2436], ["N", 0.1667, 0.1667, 0.2436], ["N", 0.3333, 0.5, 0.2436], ["N", 0.5, 0.8333, 0.2436], ["N", 0.5, 0.3333, 0.2436], ["N", 0.6667, 0.6667, 0.2436], ["N", 0.8333, 1.0, 0.2436], ["N", 0.6667, 0.1667, 0.2436], ["N", 0.8333, 0.5, 0.2436], ["N", 0.0, 0.8333, 0.2436], ["N", 1.0, 0.3333, 0.2436], ["H", 0.3333, 1.0, 0.2661], ["H", 0.1667, 0.1667, 0.2661], ["H", 0.3333, 0.5, 0.2661], ["H", 0.5, 0.8333, 0.2661], ["H", 0.6667, 0.6667, 0.2661], ["H", 0.6667, 0.1667, 0.2661], ["H", 0.8333, 0.5, 0.2661], ["H", 0.0, 0.8333, 0.2661], ["H", 1.0, 0.3333, 0.2661], ["Tm", 0.8196, 0.8448, 0.6869], ["O", 0.005, 0.1354, 0.8998], ["O", 0.7204, 0.0593, 0.8996], ["O", 0.763, 0.3286, 0.9007], ["O", 0.9881, 0.9964, 0.6597], ["O", 0.2866, 0.0832, 0.9585], ["O", 0.661, 0.7314, 0.8404], ["Tm", 0.1607, 0.9465, 0.7533], ["Tm", 0.6678, 0.0238, 0.6875], ["Tm", 0.337, 0.3006, 0.7445], ["Tm", 0.3475, 0.7669, 0.8057], ["O", 0.2806, 0.2203, 0.8907], ["Y", 0.1564, 0.026, 0.687], ["O", 0.4786, 0.8872, 0.8442], ["O", 0.3329, 0.673, 0.6608], ["O", 0.9517, 0.8711, 0.8464], ["O", 0.5091, 0.5175, 0.6587], ["Y", 0.6566, 0.3513, 0.8621], ["O", 0.6587, 0.2063, 0.7771], ["Tm", 0.9056, 0.2644, 0.881], ["Y", 0.186, 0.3889, 0.8123], ["O", 0.5311, 0.9143, 0.7813], ["O", 0.9949, 0.8284, 0.7172], ["O", 0.1325, 0.1237, 0.733], ["Tm", 0.7958, 0.3524, 0.7459], ["O", 0.003, 0.01, 0.957], ["O", 0.2454, 0.7957, 0.8952], ["Tm", 0.4886, 0.0449, 0.752], ["O", 0.2695, 0.4397, 0.7238], ["O", 0.3039, 0.7159, 0.9608], ["O", 0.332, 0.5584, 0.902], ["O", 0.1689, 0.3304, 0.9592], ["O", 0.3238, 0.1633, 0.6591], ["O", 0.8091, 0.997, 0.7166], ["O", 0.37, 0.3788, 0.7873], ["O", 0.1603, 0.6612, 0.7152], ["O", 0.5112, 0.1537, 0.8377], ["Tm", 0.6532, 0.0924, 0.8161], ["Tm", 0.6416, 0.8443, 0.7495], ["Tm", 0.7853, 0.6921, 0.8685], ["O", 0.7897, 0.2822, 0.8403], ["O", 0.7858, 0.0235, 0.8388], ["Tm", 0.8309, 0.9959, 0.9323], ["O", 0.6806, 0.7086, 0.78], ["Tm", 0.342, 0.5068, 0.6805], ["O", 0.4543, 0.0697, 0.9078], ["O", 0.9916, 0.5061, 0.659], ["O", 0.3548, 0.5549, 0.8404], ["O", 0.0182, 0.5061, 0.9629], ["Tm", 0.1008, 0.0802, 0.8641], ["Tm", 0.994, 0.6567, 0.6891], ["O", 0.8131, 0.0093, 0.7753], ["Tm", 0.8666, 0.4871, 0.9344], ["Tm", 0.1966, 0.5167, 0.9396], ["O", 0.3199, 0.002, 0.7148], ["Tm", 0.2009, 0.5979, 0.8727], ["O", 0.4706, 0.4923, 0.9576], ["O", 0.6925, 0.3373, 0.9589], ["O", 0.8309, 0.6752, 0.662], ["O", 0.7445, 0.8101, 0.9009], ["Tm", 0.9602, 0.1544, 0.7472], ["O", 0.5053, 0.9992, 0.9619], ["O", 0.8168, 0.1521, 0.9577], ["Tm", 0.8324, 0.6769, 0.7532], ["O", 0.9793, 0.8525, 0.7825], ["Tm", 0.3289, 0.8249, 0.6902], ["O", 0.3512, 0.1307, 0.7694], ["Tm", 0.6529, 0.5107, 0.689], ["O", 0.488, 0.3421, 0.7129], ["O", 0.6842, 0.691, 0.7192], ["O", 0.5064, 0.4047, 0.8381], ["Y", 0.4082, 0.4401, 0.8794], ["O", 0.1686, 0.3452, 0.6595], ["Tm", 0.32, 0.9107, 0.9384], ["O", 0.8232, 0.6412, 0.9556], ["O", 0.1435, 0.6633, 0.8298], ["O", 0.6535, 0.3497, 0.6604], ["O", 0.3144, 0.5951, 0.7808], ["O", 0.8811, 0.5318, 0.7765], ["Tm", 0.496, 0.1865, 0.6853], ["O", 0.0234, 0.3534, 0.7791], ["Tm", 0.6469, 0.6425, 0.9367], ["Tm", 0.5145, 0.5674, 0.8103], ["O", 0.6695, 0.8585, 0.6608], ["O", 0.9565, 0.3266, 0.7232], ["O", 0.49, 0.0045, 0.6614], ["O", 0.6778, 0.8246, 0.9592], ["O", 0.0421, 0.4718, 0.905], ["Tm", 0.6449, 0.1556, 0.9326], ["O", 0.8429, 0.5597, 0.8447], ["O", 0.1601, 0.8374, 0.6629], ["O", 0.8213, 0.1718, 0.6582], ["O", 0.1646, 0.1932, 0.8255], ["O", 0.6388, 0.173, 0.7168], ["Tm", 0.0788, 0.8109, 0.8198], ["O", 0.236, 0.8484, 0.7824], ["O", 0.0601, 0.3987, 0.8479], ["O", 0.504, 0.8795, 0.7196], ["Tm", 0.989, 0.3353, 0.6775], ["Tm", 0.3653, 0.2024, 0.8149], ["Tm", 0.8249, 0.889, 0.8104], ["O", 0.8168, 0.5226, 0.718], ["Tm", 0.1613, 0.5196, 0.7471], ["O", 0.2287, 0.9966, 0.8407], ["Tm", 0.9364, 0.4661, 0.8183], ["Tm", 0.1818, 0.1765, 0.9351], ["O", 0.6292, 0.5165, 0.8946], ["Tm", 0.6447, 0.8881, 0.8701], ["Tm", 0.3752, 0.9771, 0.868]]}, "structure_after_r2scan": {"lattice_angstrom": [[9.567, 5.524, 0.0], [-9.567, 5.524, 0.0], [0.0, 0.0, 45.272]], "sites_fractional": [["Ga", 0.9991, 0.5048, 0.6182], ["Ga", 0.1662, 0.837, 0.6212], ["Ga", 0.9976, 0.0028, 0.6193], ["Ga", 0.1687, 0.3356, 0.6182], ["Ga", 0.3335, 0.6706, 0.6197], ["Ga", 0.3327, 0.1701, 0.6188], ["Ga", 0.5032, 0.5042, 0.6182], ["Ga", 0.6654, 0.8372, 0.6207], ["Ga", 0.4983, 0.0023, 0.6199], ["Ga", 0.6668, 0.3384, 0.6203], ["Ga", 0.8334, 0.6705, 0.6203], ["Ga", 0.8301, 0.1672, 0.6179], ["N", 0.1674, 0.6717, 0.6058], ["N", 0.3319, 0.0013, 0.6058], ["N", 0.1651, 0.1681, 0.6051], ["N", 0.3345, 0.5041, 0.6053], ["N", 0.4998, 0.8369, 0.6058], ["N", 0.4995, 0.3359, 0.605], ["N", 0.6693, 0.6729, 0.6056], ["N", 0.8319, 0.0018, 0.605], ["N", 0.6638, 0.1698, 0.6056], ["N", 0.832, 0.5041, 0.6054], ["N", 0.0005, 0.8359, 0.6061], ["N", 0.0001, 0.3362, 0.6056], ["Ga", 0.1672, 0.668, 0.5626], ["Ga", 0.333, 0.9996, 0.5627], ["Ga", 0.1664, 0.1665, 0.5622], ["Ga", 0.3337, 0.5009, 0.5623], ["Ga", 0.5004, 0.834, 0.5627], ["Ga", 0.5001, 0.3335, 0.5623], ["Ga", 0.6677, 0.6681, 0.5626], ["Ga", 0.833, 0.9997, 0.5623], ["Ga", 0.6657, 0.1671, 0.5625], ["Ga", 0.8326, 0.5006, 0.5624], ["Ga", 0.0002, 0.8333, 0.5628], ["Ga", 0.0001, 0.3337, 0.5623], ["N", 0.0, 0.5, 0.5483], ["N", 0.1667, 0.8333, 0.5483], ["N", 0.0, 0.0, 0.5483], ["N", 0.1667, 0.3333, 0.5483], ["N", 0.3333, 0.6667, 0.5483], ["N", 0.3333, 0.1667, 0.5483], ["N", 0.5, 0.5, 0.5483], ["N", 0.6667, 0.8333, 0.5483], ["N", 0.5, 0.0, 0.5483], ["N", 0.6667, 0.3333, 0.5483], ["N", 0.8333, 0.6667, 0.5483], ["N", 0.8333, 0.1667, 0.5483], ["Ga", 0.0, 0.5, 0.505], ["Ga", 0.1667, 0.8333, 0.505], ["Ga", 0.0, 0.0, 0.505], ["Ga", 0.1667, 0.3333, 0.505], ["Ga", 0.3333, 0.6667, 0.505], ["Ga", 0.3333, 0.1667, 0.505], ["Ga", 0.5, 0.5, 0.505], ["Ga", 0.6667, 0.8333, 0.505], ["Ga", 0.5, 0.0, 0.505], ["Ga", 0.6667, 0.3333, 0.505], ["Ga", 0.8333, 0.6667, 0.505], ["Ga", 0.8333, 0.1667, 0.505], ["N", 0.1667, 0.6667, 0.4909], ["N", 0.3333, 1.0, 0.4909], ["N", 0.1667, 0.1667, 0.4909], ["N", 0.3333, 0.5, 0.4909], ["N", 0.5, 0.8333, 0.4909], ["N", 0.5, 0.3333, 0.4909], ["N", 0.6667, 0.6667, 0.4909], ["N", 0.8333, 1.0, 0.4909], ["N", 0.6667, 0.1667, 0.4909], ["N", 0.8333, 0.5, 0.4909], ["N", 0.0, 0.8333, 0.4909], ["N", 1.0, 0.3333, 0.4909], ["Ga", 0.1667, 0.6667, 0.4477], ["Ga", 0.3333, 1.0, 0.4477], ["Ga", 0.1667, 0.1667, 0.4477], ["Ga", 0.3333, 0.5, 0.4477], ["Ga", 0.5, 0.8333, 0.4477], ["Ga", 0.5, 0.3333, 0.4477], ["Ga", 0.6667, 0.6667, 0.4477], ["Ga", 0.8333, 1.0, 0.4477], ["Ga", 0.6667, 0.1667, 0.4477], ["Ga", 0.8333, 0.5, 0.4477], ["Ga", 0.0, 0.8333, 0.4477], ["Ga", 1.0, 0.3333, 0.4477], ["N", 0.0, 0.5, 0.4335], ["N", 0.1667, 0.8333, 0.4335], ["N", 0.0, 0.0, 0.4335], ["N", 0.1667, 0.3333, 0.4335], ["N", 0.3333, 0.6667, 0.4335], ["N", 0.3333, 0.1667, 0.4335], ["N", 0.5, 0.5, 0.4335], ["N", 0.6667, 0.8333, 0.4335], ["N", 0.5, 0.0, 0.4335], ["N", 0.6667, 0.3333, 0.4335], ["N", 0.8333, 0.6667, 0.4335], ["N", 0.8333, 0.1667, 0.4335], ["Ga", 0.0, 0.5, 0.3903], ["Ga", 0.1667, 0.8333, 0.3903], ["Ga", 0.0, 0.0, 0.3903], ["Ga", 0.1667, 0.3333, 0.3903], ["Ga", 0.3333, 0.6667, 0.3903], ["Ga", 0.3333, 0.1667, 0.3903], ["Ga", 0.5, 0.5, 0.3903], ["Ga", 0.6667, 0.8333, 0.3903], ["Ga", 0.5, 0.0, 0.3903], ["Ga", 0.6667, 0.3333, 0.3903], ["Ga", 0.8333, 0.6667, 0.3903], ["Ga", 0.8333, 0.1667, 0.3903], ["N", 0.1667, 0.6667, 0.3761], ["N", 0.3333, 1.0, 0.3761], ["N", 0.1667, 0.1667, 0.3761], ["N", 0.3333, 0.5, 0.3761], ["N", 0.5, 0.8333, 0.3761], ["N", 0.5, 0.3333, 0.3761], ["N", 0.6667, 0.6667, 0.3761], ["N", 0.8333, 1.0, 0.3761], ["N", 0.6667, 0.1667, 0.3761], ["N", 0.8333, 0.5, 0.3761], ["N", 0.0, 0.8333, 0.3761], ["N", 1.0, 0.3333, 0.3761], ["H", 0.3333, 1.0, 0.3536], ["H", 0.1667, 0.1667, 0.3536], ["H", 0.3333, 0.5, 0.3536], ["H", 0.5, 0.8333, 0.3536], ["H", 0.6667, 0.6667, 0.3536], ["H", 0.6667, 0.1667, 0.3536], ["H", 0.8333, 0.5, 0.3536], ["H", 0.0, 0.8333, 0.3536], ["H", 1.0, 0.3333, 0.3536], ["Ga", 0.0011, 0.4961, 0.0024], ["Ga", 0.1654, 0.8293, 0.0089], ["Ga", 0.0018, 0.0008, 0.9982], ["Ga", 0.1668, 0.3306, 0.0004], ["Ga", 0.3356, 0.6774, 0.0001], ["Ga", 0.3308, 0.1528, 0.9979], ["Ga", 0.4919, 0.4928, 0.9981], ["Ga", 0.6689, 0.8297, 0.9996], ["Ga", 0.5078, 0.9987, 0.0021], ["Ga", 0.6693, 0.3319, 0.999], ["Ga", 0.8325, 0.6598, 0.9979], ["Ga", 0.8334, 0.1641, 0.9984], ["N", 0.1656, 0.6639, 0.0168], ["N", 0.3361, 0.9945, 0.0155], ["N", 0.1701, 0.164, 0.0136], ["N", 0.3309, 0.5038, 0.0134], ["N", 0.5054, 0.8319, 0.0151], ["N", 0.4963, 0.3254, 0.0121], ["N", 0.6659, 0.6591, 0.0131], ["N", 0.8356, 0.998, 0.0137], ["N", 0.6706, 0.1679, 0.0148], ["N", 0.8343, 0.4987, 0.0145], ["N", 0.9972, 0.8308, 0.013], ["N", 0.9994, 0.3276, 0.0145], ["Ga", 0.1668, 0.6645, 0.0591], ["Ga", 0.3358, 0.0019, 0.0585], ["Ga", 0.1672, 0.1664, 0.0566], ["Ga", 0.3333, 0.5007, 0.0566], ["Ga", 0.501, 0.8328, 0.0576], ["Ga", 0.4996, 0.3324, 0.056], ["Ga", 0.6661, 0.6653, 0.0563], ["Ga", 0.8333, 0.0003, 0.0566], ["Ga", 0.6684, 0.1679, 0.0572], ["Ga", 0.8327, 0.4999, 0.0572], ["Ga", 0.9966, 0.833, 0.0575], ["Ga", 0.9994, 0.3313, 0.0572], ["N", 0.0, 0.5, 0.0715], ["N", 0.1667, 0.8333, 0.0715], ["N", 0.0, 0.0, 0.0715], ["N", 0.1667, 0.3333, 0.0715], ["N", 0.3333, 0.6667, 0.0715], ["N", 0.3333, 0.1667, 0.0715], ["N", 0.5, 0.5, 0.0715], ["N", 0.6667, 0.8333, 0.0715], ["N", 0.5, 0.0, 0.0715], ["N", 0.6667, 0.3333, 0.0715], ["N", 0.8333, 0.6667, 0.0715], ["N", 0.8333, 0.1667, 0.0715], ["Ga", 0.0, 0.5, 0.1147], ["Ga", 0.1667, 0.8333, 0.1147], ["Ga", 0.0, 0.0, 0.1147], ["Ga", 0.1667, 0.3333, 0.1147], ["Ga", 0.3333, 0.6667, 0.1147], ["Ga", 0.3333, 0.1667, 0.1147], ["Ga", 0.5, 0.5, 0.1147], ["Ga", 0.6667, 0.8333, 0.1147], ["Ga", 0.5, 0.0, 0.1147], ["Ga", 0.6667, 0.3333, 0.1147], ["Ga", 0.8333, 0.6667, 0.1147], ["Ga", 0.8333, 0.1667, 0.1147], ["N", 0.1667, 0.6667, 0.1289], ["N", 0.3333, 1.0, 0.1289], ["N", 0.1667, 0.1667, 0.1289], ["N", 0.3333, 0.5, 0.1289], ["N", 0.5, 0.8333, 0.1289], ["N", 0.5, 0.3333, 0.1289], ["N", 0.6667, 0.6667, 0.1289], ["N", 0.8333, 1.0, 0.1289], ["N", 0.6667, 0.1667, 0.1289], ["N", 0.8333, 0.5, 0.1289], ["N", 0.0, 0.8333, 0.1289], ["N", 1.0, 0.3333, 0.1289], ["Ga", 0.1667, 0.6667, 0.1721], ["Ga", 0.3333, 1.0, 0.1721], ["Ga", 0.1667, 0.1667, 0.1721], ["Ga", 0.3333, 0.5, 0.1721], ["Ga", 0.5, 0.8333, 0.1721], ["Ga", 0.5, 0.3333, 0.1721], ["Ga", 0.6667, 0.6667, 0.1721], ["Ga", 0.8333, 1.0, 0.1721], ["Ga", 0.6667, 0.1667, 0.1721], ["Ga", 0.8333, 0.5, 0.1721], ["Ga", 0.0, 0.8333, 0.1721], ["Ga", 1.0, 0.3333, 0.1721], ["N", 0.0, 0.5, 0.1862], ["N", 0.1667, 0.8333, 0.1862], ["N", 0.0, 0.0, 0.1862], ["N", 0.1667, 0.3333, 0.1862], ["N", 0.3333, 0.6667, 0.1862], ["N", 0.3333, 0.1667, 0.1862], ["N", 0.5, 0.5, 0.1862], ["N", 0.6667, 0.8333, 0.1862], ["N", 0.5, 0.0, 0.1862], ["N", 0.6667, 0.3333, 0.1862], ["N", 0.8333, 0.6667, 0.1862], ["N", 0.8333, 0.1667, 0.1862], ["Ga", 0.0, 0.5, 0.2295], ["Ga", 0.1667, 0.8333, 0.2295], ["Ga", 0.0, 0.0, 0.2295], ["Ga", 0.1667, 0.3333, 0.2295], ["Ga", 0.3333, 0.6667, 0.2295], ["Ga", 0.3333, 0.1667, 0.2295], ["Ga", 0.5, 0.5, 0.2295], ["Ga", 0.6667, 0.8333, 0.2295], ["Ga", 0.5, 0.0, 0.2295], ["Ga", 0.6667, 0.3333, 0.2295], ["Ga", 0.8333, 0.6667, 0.2295], ["Ga", 0.8333, 0.1667, 0.2295], ["N", 0.1667, 0.6667, 0.2436], ["N", 0.3333, 1.0, 0.2436], ["N", 0.1667, 0.1667, 0.2436], ["N", 0.3333, 0.5, 0.2436], ["N", 0.5, 0.8333, 0.2436], ["N", 0.5, 0.3333, 0.2436], ["N", 0.6667, 0.6667, 0.2436], ["N", 0.8333, 1.0, 0.2436], ["N", 0.6667, 0.1667, 0.2436], ["N", 0.8333, 0.5, 0.2436], ["N", 0.0, 0.8333, 0.2436], ["N", 1.0, 0.3333, 0.2436], ["H", 0.3333, 1.0, 0.2661], ["H", 0.1667, 0.1667, 0.2661], ["H", 0.3333, 0.5, 0.2661], ["H", 0.5, 0.8333, 0.2661], ["H", 0.6667, 0.6667, 0.2661], ["H", 0.6667, 0.1667, 0.2661], ["H", 0.8333, 0.5, 0.2661], ["H", 0.0, 0.8333, 0.2661], ["H", 1.0, 0.3333, 0.2661], ["Tm", 0.8247, 0.8449, 0.6874], ["O", 0.0137, 0.1335, 0.9005], ["O", 0.7258, 0.0559, 0.9], ["O", 0.7735, 0.3273, 0.9006], ["O", 0.9927, 0.9974, 0.66], ["O", 0.2888, 0.0813, 0.9592], ["O", 0.6746, 0.7274, 0.8415], ["Tm", 0.1667, 0.9455, 0.7534], ["Tm", 0.6727, 0.024, 0.688], ["Tm", 0.341, 0.3002, 0.7448], ["Tm", 0.3576, 0.7638, 0.8057], ["O", 0.2903, 0.2256, 0.8902], ["Y", 0.1601, 0.026, 0.6873], ["O", 0.4886, 0.8824, 0.8444], ["O", 0.3347, 0.6716, 0.6606], ["O", 0.9641, 0.8709, 0.847], ["O", 0.5115, 0.5177, 0.6586], ["Y", 0.6696, 0.3507, 0.8618], ["O", 0.6639, 0.2039, 0.7773], ["Tm", 0.9156, 0.262, 0.8811], ["Y", 0.198, 0.3869, 0.8122], ["O", 0.5396, 0.9127, 0.7816], ["O", 0.9985, 0.827, 0.7175], ["O", 0.1363, 0.1209, 0.7339], ["Tm", 0.796, 0.3488, 0.7453], ["O", 0.0102, 0.0126, 0.9577], ["O", 0.2528, 0.7928, 0.8952], ["Tm", 0.4916, 0.0406, 0.7525], ["O", 0.2625, 0.431, 0.7242], ["O", 0.3077, 0.7189, 0.9617], ["O", 0.3497, 0.5631, 0.9024], ["O", 0.173, 0.3305, 0.9595], ["O", 0.3254, 0.1621, 0.6593], ["O", 0.8125, 0.9957, 0.7176], ["O", 0.3828, 0.3776, 0.7879], ["O", 0.1637, 0.6566, 0.7145], ["O", 0.524, 0.1511, 0.8377], ["Tm", 0.6666, 0.0894, 0.816], ["Tm", 0.649, 0.8444, 0.75], ["Tm", 0.8021, 0.6917, 0.8697], ["O", 0.8023, 0.2805, 0.8403], ["O", 0.7985, 0.0211, 0.8403], ["Tm", 0.8374, 0.9945, 0.9328], ["O", 0.691, 0.7105, 0.7805], ["Tm", 0.3461, 0.5078, 0.6813], ["O", 0.4579, 0.0697, 0.9083], ["O", 0.9946, 0.5052, 0.6589], ["O", 0.3675, 0.555, 0.8405], ["O", 0.0254, 0.5076, 0.9629], ["Tm", 0.1099, 0.0824, 0.8635], ["Tm", 0.9977, 0.656, 0.689], ["O", 0.818, 0.0109, 0.7769], ["Tm", 0.8732, 0.4878, 0.9343], ["Tm", 0.2076, 0.5201, 0.9398], ["O", 0.3235, 0.9998, 0.7147], ["Tm", 0.2139, 0.5958, 0.8726], ["O", 0.4738, 0.4911, 0.9582], ["O", 0.7004, 0.3391, 0.9591], ["O", 0.8344, 0.6755, 0.662], ["O", 0.7547, 0.8073, 0.9018], ["Tm", 0.9657, 0.1543, 0.7482], ["O", 0.5089, 0.0013, 0.9623], ["O", 0.8197, 0.1496, 0.9582], ["Tm", 0.8406, 0.6759, 0.7532], ["O", 0.9871, 0.849, 0.7831], ["Tm", 0.3333, 0.8245, 0.6903], ["O", 0.3578, 0.1304, 0.769], ["Tm", 0.6564, 0.5113, 0.6891], ["O", 0.4915, 0.343, 0.7129], ["O", 0.6888, 0.6894, 0.7196], ["O", 0.5174, 0.4018, 0.8385], ["Y", 0.423, 0.442, 0.8797], ["O", 0.1743, 0.3468, 0.6595], ["Tm", 0.3242, 0.9115, 0.9388], ["O", 0.8309, 0.6424, 0.9564], ["O", 0.1545, 0.6592, 0.8295], ["O", 0.6558, 0.3492, 0.6605], ["O", 0.3202, 0.5899, 0.7807], ["O", 0.8965, 0.5315, 0.7756], ["Tm", 0.4984, 0.1853, 0.6856], ["O", 0.031, 0.3488, 0.7802], ["Tm", 0.6525, 0.6399, 0.9371], ["Tm", 0.5268, 0.5653, 0.811], ["O", 0.6739, 0.8583, 0.6611], ["O", 0.958, 0.3242, 0.7241], ["O", 0.4943, 0.0038, 0.6616], ["O", 0.6828, 0.8226, 0.9596], ["O", 0.054, 0.4703, 0.9048], ["Tm", 0.6511, 0.1555, 0.9326], ["O", 0.8588, 0.561, 0.8441], ["O", 0.1637, 0.8377, 0.6631], ["O", 0.8267, 0.1729, 0.6586], ["O", 0.1736, 0.1896, 0.8241], ["O", 0.6403, 0.1699, 0.7169], ["Tm", 0.0881, 0.8068, 0.8202], ["O", 0.2481, 0.8507, 0.7827], ["O", 0.0734, 0.3949, 0.8481], ["O", 0.508, 0.8765, 0.7199], ["Tm", 0.9948, 0.3367, 0.6782], ["Tm", 0.3766, 0.1991, 0.8148], ["Tm", 0.8356, 0.8869, 0.811], ["O", 0.8208, 0.5221, 0.7178], ["Tm", 0.161, 0.518, 0.7479], ["O", 0.2383, 0.9961, 0.8413], ["Tm", 0.9497, 0.462, 0.8177], ["Tm", 0.1881, 0.1779, 0.935], ["O", 0.6435, 0.5134, 0.8953], ["Tm", 0.6531, 0.8828, 0.8708], ["Tm", 0.3863, 0.9761, 0.868]]}, "definitions": "The barrier for holes is the channel's valence edge less the insulator's, and that for electrons is the insulator's conduction edge less the channel's. By our own rule, the glass's valence edge passes over one filled level for every 20 anions, which in oxides usually puts it 0.2 to 0.7 eV under the highest, and with nitrogen can put it further. Its conduction edge passes over up to as many empty levels that are spread over fewer than ten atoms.", "run_times": ["r²SCAN and HSE06 on the channel's crystal in our DFT code (4 atoms): 11 s on 16 vCPUs (Intel Xeon).", "melt, quench and vibrations of the glass with PET-MAD, 6 runs (100 atoms): 1,523 to 2,449 s each on 4 vCPUs (AMD EPYC).", "r²SCAN relaxation of the glass in our DFT code, 6 runs (100 atoms): 182 to 982 s each on 16 vCPUs (AMD EPYC, Intel Xeon).", "levels of the glass in our DFT code, once with HSE06 and twice with dielectric-dependent PBE0, 6 runs (100 atoms): 306 to 554 s each on 16 vCPUs (AMD EPYC, Intel Xeon).", "melt and quench of the insulator on the channel with PET-MAD, 10 runs (277 atoms): 786 to 2,407 s each on 16 vCPUs (AMD EPYC, Intel Xeon).", "r²SCAN relaxation of the stack in our DFT code, 10 runs (367 atoms): 420 to 1,184 s each on 16 vCPUs (AMD EPYC, Intel Xeon)."]}